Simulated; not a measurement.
{"material": "amorphous Zr₂Al₂O₇", "defect": "N in place of O", "method": "These results are calculated by density functional theory, in the hybrid HSE06 unless a key names another functional. The film is modelled by 6 periodic cells, with no surface, which were chosen from 8 for a low energy and a wide gap. First the learned potential PET-MAD-S 1.6 quenched them from the melt at about 60 K/ps, with springs to keep hot anions from pairing. r²SCAN then aged each by keeping whichever of over 100 local disturbances lowered it, and r²SCAN+rVV10 relaxed it to zero stress. Plain r²SCAN then relaxed its atoms once more. Each site is a random O atom of a cell. The film only relaxes about the defect, and isn't melted or annealed with it, so an impurity that was there during growth may be bonded otherwise. Our plane-wave PAW DFT code relaxed each charge at fixed volume and spin, first in r²SCAN (500 eV) from distorted starts and from the neighbouring charges' structures, and then in HSE06 (450 eV) from the best of those, at Γ. Spin–orbit coupling and zero-point motion are left out. Charged cells have Kumagai and Oba's correction, and vertical levels that of Gake et al., both in our own code, with the film's dielectric constants from perturbation theory in r²SCAN, at Γ in one to three of its cells.", "known_error": "In our tests, mostly on vacancies, H and main-group guests in oxides and nitrides, a site's thermodynamic level in HSE06 moved by 0.05 eV in VASP at the same structures (root mean square), by 0.2 in a cell four times as large, and by 0.2 with 60% more starts, which moved a mean of six sites by 0.1. Most hardly moved, and a few by 1 eV or more. Those starts moved HSE06's vertical levels by 0.4 eV, and formation energies in both HSE06 and r²SCAN by 0.2, apart from two sites in Si₃N₄. Where we compared them, HSE06's gaps of such cells lay from about 1.5 eV under measured ones (SiO₂ and AlN) to about 1 over (Nb₂O₅), so whether a level near an edge is in a real film's gap isn't settled.", "check_against_measurements": "In HSE06, eleven vertical levels in amorphous oxides were 0.9 eV from measured absorption, photoemission and detrapping energies (root mean square), which misses our bar of 0.6, though an absorption also has the attraction that these leave out. The error in a change was 1.2 eV, against 2.1 for predicting none. HSE06's thermodynamic levels in two silicate glasses failed against redox potentials in melts: under 80% of pairs were in order, and changes were worse than predicting none. A melt compensates each charge and these cells don't, and the errors follow the defect's charge, by about 1 eV for each unit.", "definitions": "A level is the Fermi level at which two relaxed charges are equal in energy, whatever barrier lies between them. A vertical level keeps the atoms of its first charge, and has no attraction between electron and hole. Each method's edges are its own highest filled and lowest empty levels of the same cell with nothing added. They can be tail states, and they and the film's own traps can lie on the miscoordinated atoms that a fast quench leaves. U is the level at which a charge gains an electron less that at which it loses one. It is given only at sites where every carrier is on or beside the defect, so its mean needn't be the difference of the mean levels. A carrier counts as spread if under about half of it lies in a sphere of 15 atoms' volume. So small a cell can't hold a shallow, hydrogen-like state. A state with no unpaired electron is spin-restricted. Each method has its own state of each charge, which is the lowest that it found, except that one with a spread carrier has to be 0.7 eV lower to count, and one with a carrier trapped elsewhere 0.5 eV. Charges that weren't tried can be lower, as the film itself can trap further carriers. A bond is any contact within 0.45 Å of the covalent radii's sum that no third atom bridges at over 80°. Formation energies have the Fermi level at the method's own valence edge, and exchange atoms with N₂ molecules and O₂ molecules. They leave out what the glass itself gained, where undoing the defect shows a gain. An atom's spin or share is that in its Voronoi cell.", "charges_tried": ["+1", "0", "−1"], "site": "2 of 6", "place_angstrom": [0.5, 9.16, -0.08], "bonds_of_the_O_that_was_there_in_r2scan": "Al at 1.71, Al at 1.86, Al at 1.90 Å", "the_host_cells_atoms_by_number_of_bonds_in_r2scan": {"Al": {"4": 7, "5": 10, "6": 3}, "O": {"2": 1, "3": 44, "4": 24, "5": 1}, "Zr": {"5": 1, "6": 4, "7": 10, "8": 5}}, "structure_before_relaxing_made_from_the_r2scan_host": {"lattice_angstrom": [[10.906, -0.056, -0.169], [-0.057, 10.584, 0.031], [-0.17, 0.031, 10.558]], "positions_angstrom": {"Al1": [3.55, 3.93, 9.39], "Al2": [6.1, 5.06, 1.66], "Al3": [6.37, 8.73, 8.16], "Al4": [2.34, 6.41, 5.36], "Al5": [7.37, 2.56, -0.12], "Al6": [3.26, 8.27, 7.89], "Al7": [9.19, 10.02, 7.3], "Al8": [7.34, 7.09, 10.39], "Al9": [6.21, 3.18, 7.43], "Al10": [3.85, 9.82, 2.45], "Al11": [1.69, 1.82, 9.35], "Al12": [5.55, 7.2, 3.31], "Al13": [10.15, 10.46, 10.35], "Al14": [8.52, 5.2, 7.94], "Al15": [10.39, 1.71, 5.35], "Al16": [9.75, 10.48, 2.83], "Al17": [2.32, 9.44, 0.17], "Al18": [3.51, 9.02, 5.2], "Al19": [0.51, 7.87, 9.12], "Al20": [1.7, 11.08, 6.83], "O21": [8.63, 7.05, 11.61], "O22": [9.28, 9.27, 5.56], "O23": [7.06, 4.76, 7.01], "O24": [3.32, 0.02, 4.25], "O25": [10.43, 8.75, 7.73], "O26": [4.67, 5.93, 2.3], "O27": [8.99, 6.41, 6.73], "O28": [6.18, 1.02, -0.25], "O29": [7.41, 1.8, 1.68], "O30": [6.36, 7.21, 7.3], "O31": [5.49, 0.22, 2.3], "O32": [6.04, 6.27, 0.26], "O33": [1.94, 3.55, 8.69], "O34": [9.99, 4.17, 8.03], "O35": [9.24, 3.93, 2.27], "O36": [2.39, 9.46, 6.8], "O37": [4.09, 9.04, 0.71], "O38": [6.7, 1.2, 4.71], "O39": [6.93, 7.88, 4.49], "O40": [4.21, 8.38, 3.57], "O41": [0.64, 4.02, 0.69], "O42": [9.15, 10.62, 1.08], "O43": [4.7, 9.33, 8.39], "O44": [0.96, 0.86, 5.25], "O45": [6.14, 3.69, 0.49], "O46": [4.06, 6.75, 8.67], "O47": [0.84, 3.34, 3.15], "O48": [7.54, 2.78, 8.6], "O49": [1.65, 8.02, 4.74], "O50": [10.92, 3.38, 5.59], "O51": [9.26, 1.2, 6.61], "O52": [9.32, 6.59, 4.29], "O53": [0.67, 1.4, 7.9], "O54": [0.88, 6.72, 7.64], "O55": [3.35, 5.02, 0.09], "O56": [2.49, 0.24, 9.57], "O57": [-0.05, 6.53, 10.08], "O58": [3.41, 3.38, 2.35], "O59": [6.54, 8.3, 1.95], "O60": [11.32, 0.77, 2.28], "O61": [11.07, 1.51, 10.19], "O62": [7.11, 5.95, 2.95], "O63": [2.27, 8.2, 9.41], "O64": [4.89, 4.11, 8.3], "O65": [5.38, 5.88, 4.95], "O66": [2.07, 9.42, 2.02], "O67": [2.35, 6.92, 1.37], "O68": [2.64, 5.55, 3.83], "O69": [3.66, 2.33, 10.12], "O70": [8.97, 2.99, 10.47], "O71": [9.2, 0.17, 8.93], "O72": [9.46, 1.5, 3.8], "O73": [3.62, 7.45, 6.23], "O74": [7.02, 8.71, 9.83], "O75": [3.27, 2.56, 4.76], "O76": [5.43, 3.31, 5.74], "O77": [3.28, 1.29, 7.22], "O78": [8.42, 4.11, 4.71], "O79": [0.2, 5.95, 2.46], "O80": [8.19, 5.76, 9.53], "O81": [10.3, 8.76, 2.85], "O82": [5.84, 3.52, 2.98], "O83": [8.05, 9.89, 3.18], "O84": [5.15, 9.82, 5.7], "O85": [5.7, 1.45, 7.48], "O86": [7.44, 9.72, 7.21], "O87": [2.92, 5.02, 6.4], "O88": [0.59, 5.84, 5.43], "O89": [3.26, 0.96, 1.84], "Zr90": [4.24, 4.26, 4.19], "Zr91": [4.08, 6.97, 0.2], "Zr92": [8.42, 7.77, 2.87], "Zr93": [4.92, 5.83, 7.11], "Zr94": [7.63, 2.58, 3.56], "Zr95": [2.12, 1.52, 3.42], "Zr96": [1.18, 7.86, 2.78], "Zr97": [10.49, 2.47, 1.46], "Zr98": [7.51, 5.91, 5.24], "Zr99": [4.69, 1.32, 5.65], "Zr100": [6.97, 10.15, 1.22], "Zr101": [7.13, 9.82, 5.18], "Zr102": [10.48, 7.59, 5.98], "Zr103": [9.57, 2.16, 8.51], "Zr104": [4.47, 0.68, 8.89], "Zr105": [0.96, 4.65, 7.22], "Zr106": [4.93, 2.12, 1.46], "Zr107": [10.36, 4.63, 3.93], "Zr108": [2.13, 4.92, 1.82], "Zr109": [9.77, 5.38, 10.95], "N110": [0.5, 9.16, -0.08]}}, "gap_in_hse06_ev": 5.45, "gap_in_r2scan_ev": 4.21, "levels": [{"charges": "+1/0", "above_valence_edge_in_hse06_ev": 2.27, "below_conduction_edge_in_hse06_ev": 3.18, "above_valence_edge_in_r2scan_ev": 1.18}, {"charges": "0/−1", "above_valence_edge_in_hse06_ev": 2.15, "below_conduction_edge_in_hse06_ev": 3.29, "above_valence_edge_in_r2scan_ev": 1.38}, {"charges": "+1/−1", "above_valence_edge_in_hse06_ev": 2.21, "below_conduction_edge_in_hse06_ev": 3.23, "above_valence_edge_in_r2scan_ev": 1.28}], "vertical_levels": [{"from_charge": "0", "to_charge": "−1", "above_valence_edge_in_hse06_ev": 4.0, "below_conduction_edge_in_hse06_ev": 1.45}, {"from_charge": "−1", "to_charge": "0", "above_valence_edge_in_hse06_ev": 0.32, "below_conduction_edge_in_hse06_ev": 5.12}], "u_by_charge_in_hse06_ev": {"0": -0.12}, "states_in_hse06": [{"charge": "+1", "unpaired_electrons": 0, "carriers": "on or beside the defect", "lowest_of_the_charges_tried_at_fermi_levels": "below 2.21 eV", "formation_energy_in_hse06_ev": 3.26, "formation_energy_in_r2scan_ev": 4.3, "correction_included_in_hse06_ev": 0.08, "bonds_of_the_added_N": "O at 1.49, Al at 1.76, Al at 1.92, Al at 2.01 Å", "new_bonds_between_anions": ["O66–N110 at 1.49 Å"], "other_minima": [{"uncorrected_energy_over_this_in_hse06_ev": 0.92, "unpaired_electrons": 2}], "unpaired_electrons_tried_in_either_method": [0, 2], "starts": {"HSE06": 3, "r²SCAN": 11}, "largest_force_ev_per_angstrom": 0.02, "relaxed_positions_of_atoms_that_moved_over_0.15_angstrom": {"Al8": [7.3, 7.24, 10.64], "Al10": [4.09, 9.81, 2.46], "Al12": [5.49, 6.94, 3.49], "Al17": [2.44, 9.52, -0.03], "O21": [8.73, 6.95, 11.72], "O24": [3.26, -0.16, 4.01], "O26": [4.61, 5.67, 2.45], "O32": [5.94, 6.34, 0.36], "O37": [3.94, 8.97, 0.82], "O40": [4.39, 8.32, 3.49], "O49": [1.89, 7.95, 4.46], "O56": [2.55, 0.28, 9.4], "O58": [3.36, 3.18, 2.3], "O59": [6.9, 8.37, 1.61], "O66": [1.23, 9.16, 1.21], "O67": [2.42, 6.83, 1.5], "O68": [2.62, 5.3, 3.91], "O75": [3.38, 2.41, 4.69], "O82": [5.83, 3.37, 2.96], "O89": [3.25, 0.73, 1.71], "Zr96": [1.04, 7.73, 2.67], "Zr100": [7.16, 10.27, 1.11], "Zr102": [10.38, 7.57, 6.1]}}, {"charge": "0", "unpaired_electrons": 1, "carriers": "on or beside the defect", "formation_energy_in_hse06_ev": 5.53, "formation_energy_in_r2scan_ev": 5.48, "bonds_of_the_added_N": "Al at 1.78, Al at 1.91, Al at 1.95 Å", "atoms_with_most_spin": [{"atom": "N110", "spin": 0.86}], "unpaired_electrons_tried_in_either_method": [1], "starts": {"HSE06": 1, "r²SCAN": 18}, "largest_force_ev_per_angstrom": 0.027, "relaxed_positions_of_atoms_that_moved_over_0.15_angstrom": {"Al11": [1.55, 1.75, 9.23], "O49": [1.49, 7.94, 4.78], "O53": [0.63, 1.29, 7.8], "O69": [3.84, 2.35, 10.15]}}, {"charge": "−1", "unpaired_electrons": 0, "lowest_of_the_charges_tried_at_fermi_levels": "above 2.21 eV", "formation_energy_in_hse06_ev": 7.69, "formation_energy_in_r2scan_ev": 6.86, "correction_included_in_hse06_ev": 0.11, "bonds_of_the_added_N": "Al at 1.76, Al at 1.92, Al at 1.94, Zr at 2.10 Å", "unpaired_electrons_tried_in_either_method": [0], "starts": {"HSE06": 1, "r²SCAN": 7}, "largest_force_ev_per_angstrom": 0.033, "relaxed_positions_of_atoms_that_moved_over_0.15_angstrom": {"Al8": [7.34, 7.22, 10.62], "Al12": [5.42, 6.98, 3.53], "Al18": [3.31, 8.95, 5.14], "O21": [8.8, 6.97, 11.71], "O26": [4.59, 5.76, 2.41], "O30": [6.35, 7.19, 7.12], "O49": [1.55, 8.0, 4.92], "O57": [0.04, 6.58, 10.29], "O59": [6.92, 8.34, 1.56], "O68": [2.63, 5.39, 3.9], "O74": [7.15, 8.66, 9.66], "Zr96": [0.65, 7.9, 1.72], "Zr102": [10.61, 7.66, 5.86]}}]}